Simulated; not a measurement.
{"formula": "Cs2K3CuAs2", "space_group": "P6_3/mmc", "property": "band gap", "method": {"name": "HSE06, without phonons or spin–orbit coupling, but for the values that name the coupling", "program": "dft", "known_error": "In our tests on 80 compounds of Cu or Ag, HSE06 missed the measured gap by 0.35 eV on average, and was usually too narrow."}, "structure": {"cell": {"a": 5.764, "c": 20.031}, "sites": [["Cs", "4f", "1/3", "2/3", 0.0506], ["K", "2c", "1/3", "2/3", 0.25], ["K", "4e", 0, 0, 0.1564], ["Cu", "2d", "1/3", "2/3", 0.75], ["As", "4f", "1/3", "2/3", 0.6354]], "relaxed_in": "r²SCAN+rVV10", "starting_structure": "a calculated one, made by putting other elements into a structure from the Materials Project or the Crystallography Open Database and relaxing it with the learned potential PET-OMat"}, "values": {"band_gap_eV": 0.88, "gap_type": "indirect", "valence_top_at": "M", "conduction_bottom_at": "Γ", "least_direct_gap_eV": 1.04, "least_direct_gap_at": "Γ", "band_gap_with_spin_orbit_eV": 0.88}, "ground_state": {"method": "r²SCAN+rVV10", "program": "dft", "energy_above_hull_meV_per_atom": 10, "band_gap_eV": 0.45, "magnetic_order": "none"}, "notes_on_the_results": {"notes": ["Spin–orbit coupling doesn't change the gap in r²SCAN on this structure, and so is taken not to change HSE06's."]}, "run_times": {"this_property": ["HSE06 single point with band energies (16 atoms, 50 k-points, bands at 4 k-points): 54 s on 32 vCPUs (Intel Xeon).", "r²SCAN single point, 2 runs (16 atoms): 21 s (32 k-points) and 38 s (98 k-points) on 4 vCPUs (Intel Xeon).", "r²SCAN single point with band energies (16 atoms, 72 k-points, bands at 47 k-points): 24 s on 16 vCPUs (Intel Xeon).", "r²SCAN single point with band energies (16 atoms, 72 k-points, bands at 8 k-points): 40 s on 4 vCPUs (Intel Xeon).", "r²SCAN+SOC single point with band energies (16 atoms, 50 k-points, with a search for the band edges over many further k-points): 25 s on 16 vCPUs (Intel Xeon).", "Together these used 48 vCPU-minutes.", "Of these, the runs added for a study of the band edges with spin–orbit coupling (methods run: r²SCAN, r²SCAN+SOC) used 20 vCPU-minutes.", "A calculation may also rest on runs that weren't added for it."]}}